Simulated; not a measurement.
{"formula": "Sr2La3NpN6", "space_group": "C2/m", "property": "band gap", "method": {"name": "HSE06, without phonons or spin–orbit coupling", "program": "dft", "known_error": "We have no test on such magnets, and in our tests on four magnetic dioxides of actinides HSE06 missed the measured gap by 0.3 eV on average."}, "notes": ["Whether the gap is direct is judged in the zone of the magnetic cell, which is twice as large as the crystal's primitive cell and folds its bands.", "Spin–orbit coupling, which is left out, splits a partly filled f shell, and may change this gap markedly.", "The remaining notes are on the crystal's structure and ground state.", "A partly filled 5f shell has several states in r²SCAN, and a calculation can end in one that is up to 0.1 eV per atom above the lowest, with another gap and another ranking of the magnetic orders.", "The ground state's moments on neptunium are the spins alone, without the orbital moments that spin–orbit coupling brings. The real moments on neptunium, and their order, may be quite different, or they may vanish.", "r²SCAN puts the filled 5f levels of neptunium too high and the empty ones too low, so the real gap may be much wider than r²SCAN's.", "r²SCAN can choose the wrong magnetic order, or give one to a crystal that really has none."], "caution": "The crystal's structure or ground state is in some doubt; see the notes after the results.", "values": {"band_gap_eV": 1.39, "gap_type": "direct", "least_direct_gap_eV": 1.39, "band_gap_with_spin_orbit_eV": null}, "structure": {"cell": {"a": 6.431, "b": 11.106, "c": 6.396, "beta": 109.94}, "sites": [["Sr", "4g", 0, 0.1663, 0], ["La", "2c", 0, 0, 0.5], ["La", "4h", 0, 0.3415, 0.5], ["Np", "2b", 0, 0.5, 0], ["N", "4i", 0.2787, 0, 0.2703], ["N", "8j", 0.2113, 0.362, 0.2286]], "relaxed_in": "r²SCAN", "starting_structure": "a calculated one from the Alexandria database"}, "ground_state": {"method": "r²SCAN", "program": "dft", "energy_above_hull_meV_per_atom": 19, "band_gap_eV": 0.4, "band_gap_with_spin_orbit_eV": 0.31, "magnetic_order": "antiferromagnetic", "kind_of_order_is_decided_in_this_method": false}, "notes_on_the_results": {"notes": ["HSE06 with spin–orbit coupling isn't set up here for magnets. The change that the coupling makes in r²SCAN would leave a gap of 1.30 eV, but what it does to this partly filled shell there needn't hold in HSE06.", "The remaining notes are on the crystal's structure and ground state.", "The magnetic order is undecided, since the lowest states are too close to rank with confidence.", "The gap depends on the order: in r²SCAN and on the same k-points, another state, with a net moment of 2.0 μB per formula unit, has a gap that is 0.22 eV narrower."]}, "run_times": {"this_property": ["HSE06 single point with band energies (24 atoms, 24 k-points, bands at 3 k-points, spin-polarised): 22 min on 16 vCPUs (Intel Xeon).", "HSE06 single point with band energies (24 atoms, 24 k-points, bands at 3 k-points, spin-polarised): 9.9 min on 32 vCPUs (Intel Xeon).", "PBEsol+U single point, 2 runs (24 atoms, 9 k-points, spin-polarised): 24 to 79 s each on 4 vCPUs (Intel Xeon).", "PBEsol+U search for the lowest filling of the orbitals (24 atoms, 9 k-points, spin-polarised, light settings): 1.8 min on 4 vCPUs (Intel Xeon).", "Together these used 11 vCPU-hours."]}}